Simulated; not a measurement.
{"formula": "YPS", "space_group": "Pnma", "property": "Seebeck coefficient against doping and temperature", "of": {"carriers": "holes"}, "method": {"name": "Boltzmann equation at a constant relaxation time, on HSE06's bands with spin–orbit coupling, as our own script fitted them to its levels and r²SCAN's", "program": "The DFT code and BoltzTraP2 26.3.1", "known_error": "In our tests on 16 doped crystals with gaps under 1 eV in r²SCAN, it missed 66 measured coefficients by 20 μV/K in the median, and nine in ten by under 70. Our checks add no k-points between the lines that a note describes, so a value can occasionally be off by several times what they show, above all where many bands cross near an edge, as in a supercell."}, "notes": ["Each mass is that of one parabolic band with as many holes and the same conductivity or Seebeck coefficient. Those are of the holes alone, and count the undoped crystal's own among them.", "The values without an axis are for grains of all orientations side by side.", "While one sign of carrier conducts, the coefficient depends on how the relaxation time changes with energy, and not on its length. The second set of values has scattering in proportion to the density of states, which in doped crystals missed measurements by more, nearly always falling short, and sometimes had the wrong sign.", "The highest power factor is sought among the dopings of 10¹⁷ to 10²¹ per cm³ that give the coefficient the carriers' own sign, and leave the Fermi level within 0.5 eV of the gap.", "Doping only moves the Fermi level in the static crystal's bands, which is crude at 10²¹ per cm³. Phonon drag and polarons are left out, and whether the crystal can be so doped or so heated isn't calculated."], "caution": "Some of these results are doubtful; see the notes after them.", "values": {"net_doping_per_cm3": [1e+18, 1e+19, 1e+20, 1e+21], "seebeck_coefficient_microvolt_per_K": {"300 K": [575, 377, 186, 66], "600 K": [667, 474, 280, 117], "900 K": [-145, 485, 334, 153]}, "seebeck_coefficient_with_scattering_by_density_of_states_microvolt_per_K": {"300 K": [527, 329, 140, 9], "600 K": [592, 417, 223, 73], "900 K": [-503, 279, 285, 126]}, "seebeck_coefficient_by_axis_microvolt_per_K": {"a": {"300 K": [562, 364, 172, 44], "600 K": [638, 450, 256, 90], "900 K": [-374, 407, 307, 129]}, "b": {"300 K": [585, 388, 197, 81], "600 K": [691, 495, 302, 142], "900 K": [197, 538, 359, 177]}, "c": {"300 K": [586, 389, 202, null], "600 K": [679, 481, 286, null], "900 K": [null, null, null, null]}}, "conductivity_over_relaxation_time_1e18_per_ohm_m_s": {"300 K": [0.031, 0.3, 2.8, 17], "600 K": [0.021, 0.21, 2.0, 15], "900 K": [0.064, 0.17, 1.6, 13]}, "conductivity_over_relaxation_time_by_axis_1e18_per_ohm_m_s": {"a": {"300 K": [0.043, 0.43, 3.8, 17], "600 K": [0.026, 0.25, 2.4, 15], "900 K": [0.12, 0.19, 1.7, 13]}, "b": {"300 K": [0.032, 0.32, 3.0, 21], "600 K": [0.025, 0.25, 2.4, 21], "900 K": [0.052, 0.22, 2.2, 20]}, "c": {"300 K": [0.016, 0.16, 1.5, null], "600 K": [0.012, 0.12, 1.2, null], "900 K": [null, null, null, null]}}, "undoped_seebeck_coefficient_microvolt_per_K": {"600 K": -507, "900 K": -389}, "undoped_seebeck_coefficient_with_scattering_by_density_of_states_microvolt_per_K": {"600 K": -757, "900 K": -539}, "undoped_seebeck_coefficient_by_axis_microvolt_per_K": {"a": {"600 K": -670, "900 K": -501}, "b": {"600 K": -176, "900 K": -141}, "c": {"600 K": 677, "900 K": 296}}, "undoped_conductivity_over_relaxation_time_1e18_per_ohm_m_s": {"600 K": 0.0028, "900 K": 0.084}, "undoped_conductivity_over_relaxation_time_by_axis_1e18_per_ohm_m_s": {"a": {"600 K": 0.0063, "900 K": 0.19}, "b": {"600 K": 0.0018, "900 K": 0.053}, "c": {"600 K": 0.00038, "900 K": 0.011}}, "undoped_carriers_of_each_sign_per_cm3": {"600 K": 2.6e+16, "900 K": 8.2e+17}, "fermi_level_below_the_valence_band_top_eV": {"300 K": [-0.11, -0.05, 0.02, 0.14], "600 K": [-0.29, -0.17, -0.05, 0.11], "900 K": [-0.46, -0.31, -0.13, 0.08]}, "conductivity_mass_in_electron_masses": {"300 K": [0.92, 0.93, 1.0, 1.7], "600 K": [1.3, 1.4, 1.4, 1.9], "900 K": [1.7, 1.7, 1.8, 2.1]}, "seebeck_mass_in_electron_masses": {"300 K": [1.9, 1.9, 1.8, 2.2], "600 K": [2.0, 2.0, 2.0, 2.2], "900 K": [2.1, 2.1, 2.1, 2.1]}, "highest_power_factor_over_relaxation_time_1e10_W_per_m_K2_s": {"300 K": 9.8, "600 K": 22, "900 K": 32}, "doping_at_that_power_factor_per_cm3": {"300 K": 1e+20, "600 K": 5e+20, "900 K": 8e+20}, "seebeck_coefficient_at_that_power_factor_microvolt_per_K": {"300 K": 169, "600 K": 157, "900 K": 169}, "gap_of_these_bands_eV": 0.89}, "structure": {"cell": {"a": 5.378, "b": 5.335, "c": 16.744}, "sites": [["Y", "4c", 0.0124, 0.25, 0.147], ["Y", "4c", 0.4855, 0.25, 0.8619], ["P", "8d", 0.2043, 0.5386, 0.9972], ["S", "4c", 0.0089, 0.25, 0.3162], ["S", "4c", 0.4867, 0.25, 0.6888]], "relaxed_in": "r²SCAN", "starting_structure": "a calculated one from the Materials Project"}, "ground_state": {"method": "r²SCAN", "program": "dft", "energy_above_hull_meV_per_atom": 0, "magnetic_order": "none"}, "notes_on_the_results": {"notes": ["The bands are r²SCAN's, corrected by a fit to HSE06's own levels at 34 k-points. Near the edges the fit misses a point that is left out of it by about 3 meV, on average.", "The bands have a gap of 0.89 eV, against a gap of 0.52 eV in r²SCAN with spin–orbit coupling. HSE06 was made self-consistent on a thin k-mesh, which can widen a narrow gap by about 0.05 eV.", "The sums count the calculated bands' states within 1.2 eV of the band edges, with BoltzTraP2's limit on the Fermi function's argument (fd._FD_XMAX) set to 60. For the second set, our script finds the mean squared velocity at each energy in bins of 0.005 meV, on up to eight randomly shifted k-meshes.", "BoltzTraP2 interpolated the bands from 855 k-points that symmetry leaves distinct, and misses further points near the edges by about 1 meV. The crystal's lattice planes lie up to 16.7 Å apart, so each k-point near a band edge was put on a line of 16 across the zone, at right angles to those planes. As a check, the sums were repeated with lines of half as many, and with a Fourier series that is smoother from one line to the next, each time with other random shifts. That changes the given tables of Seebeck coefficients and conductivities by 5% or less, with a coefficient's size taken as at least 86 μV/K and at most 500. Any that it changes by over 5%, or doesn't give, is null, as is an axis's coefficient wherever its conductivity is. So is any mass or power factor that rests on one, or itself changes by over 10%, or whose best doping isn't settled.", "The undoped crystal's own electrons and holes change the coefficient by 10 μV/K or more up to 10¹⁹ per cm³ at 900 K, and the second set's often at heavier doping and lower temperature too. Those values, of which some even have their sign reversed, hang on the gap, and on giving electrons and holes the same relaxation time.", "The undoped values hang on the gap, and the coefficient above all on the assumption that electrons and holes have the same relaxation time. At 600 K they hold only for a perfect crystal, since a real one's defects can outnumber so few carriers. At 300 K so few carriers cross the gap that they aren't given.", "The remaining notes are on the crystal's structure and ground state.", "At its size, the gap in r²SCAN is typically 20 to 40% too narrow, by our tests, and can be under half the real one."]}, "run_times": {"this_property": ["r²SCAN+SOC single point with band energies, 15 runs (24 atoms, 36 k-points): from 29 s (bands at 4 k-points) to 5.0 min (bands at 84 k-points) on 16 vCPUs, summing to 31 min.", "Gaussian-process model of a hybrid's correction to the bands, 3 runs: 2 s each on 4 vCPUs (AMD EPYC), summing to 6 s.", "HSE06+SOC single point with band energies, 3 runs (24 atoms, 9 k-points, light settings): from 2.4 min (bands at 9 k-points) to 3.0 min (bands at 12 k-points) on 32 vCPUs (AMD EPYC), summing to 8.3 min.", "BoltzTraP2, band interpolation and Boltzmann transport, 3 runs (24 atoms, 10 bands): from 16 s (536 irreducible k-points) to 21 s (855 irreducible k-points) on 4 vCPUs (Intel Xeon), summing to 55 s.", "Together these used 13 vCPU-hours."]}}